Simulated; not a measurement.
{"formula": "LiGaBr4", "space_group": "P2_1/c", "property": "large polarons", "method": {"name": "r²SCAN+rVV10, by Fröhlich's model and Feynman's solution of it, from the band masses, the Born charges and the vibrations at Γ, with the response to a field in r²SCAN", "program": "dft", "known_error": "In our tests on six simple semiconductors and halides, the electrons' coupling lay within 20% of the value that follows from measurements in five (listed by Devreese, arXiv:cond-mat/0004497) and was half of it in CuCl (whose measured phonon we took from memory), and holes, edges of d or f bands and compounds of Pb, Bi or Po weren't tested."}, "notes": ["Spin–orbit coupling is left out. Where an edge is made of the levels of Br, other than s levels, it can change that carrier's mass severalfold, and the other values change with the mass.", "Masses are in electron masses, at the polar phonons' energy from each band edge, and α is the Fröhlich coupling. The model leaves out short-range forces, which can trap a carrier whatever its α.", "The remaining notes are on the crystal's structure and ground state.", "The gap of a halide in r²SCAN+rVV10 is typically 25 to 35% too narrow, by our tests."], "values": {"electron_frohlich_coupling": 2.36, "electron_polaron_binding_meV": 70, "electron_polaron_mass_m_e": 0.92, "hole_frohlich_coupling": null, "hole_polaron_binding_meV": null, "hole_polaron_mass_m_e": null, "mean_longitudinal_polar_phonon_meV": 29}, "structure": {"cell": {"a": 7.38, "b": 6.736, "c": 13.48, "beta": 92.85}, "sites": [["Li", "4e", 0.1482, 0.0088, 0.3733], ["Ga", "4e", 0.2984, 0.1772, 0.5998], ["Br", "4e", 0.0632, 0.1745, 0.187], ["Br", "4e", 0.1892, 0.6474, 0.067], ["Br", "4e", 0.3122, 0.1726, 0.945], ["Br", "4e", 0.4315, 0.6867, 0.8052]], "relaxed_in": "r²SCAN+rVV10", "starting_structure": "a calculated one from the Materials Project"}, "ground_state": {"method": "r²SCAN+rVV10", "program": "dft", "energy_above_hull_meV_per_atom": 0, "magnetic_order": "none"}, "notes_on_the_results": {"notes": ["ε∞ is 3.25 and ε₀ is 6.01, and 1/ε∞ − 1/ε₀, as a mean over directions, is 0.141. The longitudinal polar modes that screen most lie between 14 and 39 meV.", "Electrons, at Γ: the conductivity mass is 0.57, and α uses ⟨√m⟩² = 0.56. Summed over the polar modes, α is 2.36, and with a mean phonon of 29 meV the length √(ħ/2mω) is 15.4 Å. The polaron is bound by 69.8 meV, and its mass is 0.92.", "Holes, at Γ: the conductivity mass is 4.0, and α uses ⟨√m⟩² = 3.9, over 2 bands. Summed over the polar modes, α is 6.28, and with a mean phonon of 29 meV the length √(ħ/2mω) is 5.8 Å. The polaron is bound by 206 meV, and its mass is 62. With the band's anisotropy, the coupling adds to the polaron's mass, to first order, as α = 8.35 would in a round band. The bands' mixing, which is left out, would make the polaron heavier. By direction and band, the masses run from about 0.48 to 26 or more, so one mass stands for them only roughly. The polaron's binding and mass are unsure, since so strongly coupled a carrier may well trap itself and hop, which a large polaron's model doesn't describe. The conductivity mass and the polaron's mass are unsure, since they depend on how the band is interpolated and averaged between the calculated directions. None of these numbers for the holes counts as a value, since in some directions their band turns back short of the energy at which its mass is fitted, so that the fitted masses jump from one direction to the next.", "Each band within 0.12 eV of an edge is calculated out to 0.4 Å⁻¹ from it, and interpolated smoothly between the calculated directions. The conductivity mass is from the carriers' mean squared speed in those bands, by Boltzmann's weights. Their kT is set to two fifths of the phonons' energy, so that a parabolic band's current would be carried at that energy.", "For the coupling and the range of masses, a band is taken as a parabola in each direction, which understates α and the polaron's mass where it flattens further out. Where it doesn't reach the phonons' energy, the parabola is fitted where it comes nearest to that, and is rough. In the coupling, a split-off band counts by its Boltzmann factor at 300 K, or is left out if it's over 0.04 eV away and flat in some direction. A polaron's mass is the conductivity mass times the factor that Feynman's whole solution gives for the ellipsoid that best fits its band."]}, "run_times": {"this_property": ["r²SCAN+rVV10 finite-difference Γ-point phonons with their ground state (24 atoms, 18 k-points): 3.1 min on 16 vCPUs (AMD EPYC).", "r²SCAN DFPT permittivity and Born charges with their ground state (24 atoms, 18 k-points, further k-points of its own for the field's response): 22 s on 16 vCPUs (AMD EPYC).", "r²SCAN+rVV10 single point with band energies (24 atoms, 18 k-points, bands at 105 k-points): 27 s on 16 vCPUs (Intel Xeon).", "Together these used 62 vCPU-minutes."]}}